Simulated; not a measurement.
{"formula": "KRhVS3", "space_group": "P2_1/m", "property": "band gap", "method": {"name": "HSE06, without phonons or spin–orbit coupling", "program": "dft", "known_error": "In our tests on 44 magnetic insulators of 3d metals, HSE06 missed the measured gap, mostly an edge of absorption, by 0.7 eV on average, and was usually too wide."}, "notes": ["Whether the gap is direct is judged in the zone of the magnetic cell, which is twice as large as the crystal's primitive cell and folds its bands.", "HSE06 can open a false gap in a magnetic chalcogenide, pnictide or intermetallic compound of V, Cr, Fe, Co or Ni that is really a metal, or make a real gap far too wide: in one of our tests three times the measured one.", "The remaining notes are on the crystal's structure and ground state.", "r²SCAN can choose the wrong magnetic order, or give one to a crystal that really has none."], "caution": "Some of these results are doubtful; see the notes after them.", "structure": {"cell": {"a": 7.941, "b": 3.579, "c": 9.396, "beta": 112.67}, "sites": [["K", "2e", 0.001, 0.25, 0.2571], ["Rh", "2e", 0.5611, 0.25, 0.3792], ["V", "2e", 0.5014, 0.25, 0.8576], ["S", "2e", 0.247, 0.25, 0.6238], ["S", "2e", 0.3103, 0.25, -0.0026], ["S", "2e", 0.6498, 0.25, 0.676]], "relaxed_in": "r²SCAN", "starting_structure": "a calculated one from the Alexandria database"}, "values": {"band_gap_eV": 1.03, "gap_type": "indirect", "least_direct_gap_eV": 1.08}, "ground_state": {"method": "r²SCAN", "program": "dft", "energy_above_hull_meV_per_atom": 47, "band_gap_eV": 0.36, "magnetic_order": "antiferromagnetic"}, "notes_on_the_results": {"notes": ["HSE06's state is the lower of two that were found with the d or f orbitals filled differently, by 3 meV per atom."]}, "run_times": {"this_property": ["HSE06 single point with band energies, 2 runs (24 atoms, 18 k-points, bands at 9 k-points, spin-polarised): 77 s to 4.9 min each on 16 vCPUs (Intel Xeon).", "PBEsol+U single point, 4 runs (24 atoms, 6 k-points, spin-polarised): 17 to 27 s each on 4 vCPUs (Intel Xeon), summing to 88 s.", "PBEsol+U search for the lowest filling of the orbitals (24 atoms, 6 k-points, spin-polarised, light settings): 5.2 min on 4 vCPUs (Intel Xeon).", "PBEsol+U single point, 2 runs (24 atoms, 6 k-points, spin-polarised): 26 to 33 s each on 4 vCPUs (Intel Xeon).", "Together these used 2.2 vCPU-hours."]}}